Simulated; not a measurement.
{"formula": "LiYbAlF6", "space_group": "P-31c", "property": "band gap", "method": {"name": "HSE06, without phonons or spin–orbit coupling, but for the values that name the coupling", "program": "dft", "known_error": "In our tests on two compounds of divalent ytterbium, HSE06's gap without spin–orbit coupling was 0.3 and 0.85 eV narrower than the measured one."}, "notes": ["The change that spin–orbit coupling makes to the gap is from HSE06 made self-consistent with it.", "HSE06 puts ytterbium's filled 4f levels too high, so a gap that starts from them is too narrow, and far too narrow with the coupling.", "The remaining notes are on the crystal's structure and ground state.", "r²SCAN binds trivalent Yb too weakly, by about 0.6 eV for each Yb atom beyond its usual error, and divalent YbCl₂ by 0.4, in our tests against measurement.", "r²SCAN puts ytterbium's filled 4f states too high, so the real gap may be much wider than r²SCAN's."], "values": {"band_gap_eV": 2.95, "gap_type": "direct", "valence_top_at": "Γ", "conduction_bottom_at": "Γ", "least_direct_gap_eV": 2.95, "band_gap_with_spin_orbit_eV": 2.29, "least_direct_gap_with_spin_orbit_eV": 2.29}, "structure": {"cell": {"a": 5.019, "c": 9.845}, "sites": [["Li", "2c", "1/3", "2/3", 0.25], ["Yb", "2b", 0, 0, 0], ["Al", "2d", "2/3", "1/3", 0.25], ["F", "12i", 0.0287, 0.3797, 0.6453]], "relaxed_in": "r²SCAN", "starting_structure": "a calculated one from the Materials Project"}, "ground_state": {"method": "r²SCAN", "program": "dft", "energy_above_hull_meV_per_atom": 0, "band_gap_eV": 0.25, "band_gap_with_spin_orbit_eV": 0.0, "magnetic_order": "none"}, "notes_on_the_results": {"notes": ["The valence bands are as high at M, to within 0.01 eV."]}, "run_times": {"this_property": ["HSE06 single point with band energies (18 atoms, 75 k-points, bands at 3 k-points): 79 s on 16 vCPUs (AMD EPYC).", "HSE06+SOC single point with band energies (18 atoms, 75 k-points, bands at 2 k-points): 5.5 min on 32 vCPUs (AMD EPYC).", "Together these used 3.3 vCPU-hours."]}}